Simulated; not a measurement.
{"series": "Y adatoms on faces of Ta", "what_changes": "the face", "about": "These values are gathered from the members' own records, and the series may have further members that aren't given here. A pair of members is compared in the methods that have both. The methods disagree on it if two put it in opposite orders, each by more than any stated margin, and it's otherwise too close to tell if one is within that margin. Signs are counted likewise. A percentage is null where the mean size is within the margin. Agreement between methods doesn't show that they're right.", "quantities": [{"quantity": "barrier for hopping, in the easiest direction, in eV", "methods_and_checks": ["Plane-wave PAW in the DFT code. Sites and paths were searched on a learned potential that was corrected to each member's first method, and were converged in every semilocal one, while any hybrid's values are single points. A barrier for hopping is the highest saddle on the lowest route that was found from the adatom's lowest site to a copy of it, less that site's energy. On flat faces, mostly of metals, r²SCAN+rVV10's barriers have a median error of 26% against 87 measurements, which misses our mark of 20%."], "members": [{"member": "Ta(100)", "r²SCAN+rVV10": 0.368, "PBEsol": 0.366, "RPBE": 0.413}, {"member": "Ta(110)", "r²SCAN+rVV10": 0.086, "PBEsol": 0.105, "RPBE": 0.113}], "agreement": {"margin": 0.02, "all methods": {"on_each_member's_sign": {"agree": 2, "disagree": 0}, "on_each_pair's_order": {"agree": 1, "disagree": 0}}, "PBEsol against r²SCAN+rVV10": {"on_each_member's_sign": {"agree": 2, "disagree": 0}, "on_each_pair's_order": {"agree": 1, "disagree": 0}, "mean_difference": 0.0085, "mean_absolute_difference_as_percent_of_the_mean_size": 4.6, "mean_absolute_difference_in_changes_between_members_as_percent_of_their_mean_size": 7.4}, "RPBE against r²SCAN+rVV10": {"on_each_member's_sign": {"agree": 2, "disagree": 0}, "on_each_pair's_order": {"agree": 1, "disagree": 0}, "mean_difference": 0.036, "mean_absolute_difference_as_percent_of_the_mean_size": 15.9, "mean_absolute_difference_in_changes_between_members_as_percent_of_their_mean_size": 6.4}}}, {"quantity": "adsorption energy, in eV", "methods_and_checks": ["Plane-wave PAW in the DFT code. Sites and paths were searched on a learned potential that was corrected to each member's first method, and were converged in every semilocal one, while any hybrid's values are single points. An adsorption energy is from the clean slab and the free atom, and is negative where the atom binds. Against 26 measured adsorption energies of metal atoms, nearly all on metals, r²SCAN+rVV10's median error is 26% (0.53 eV; always guessing the measured median gives 15%), and it binds too strongly in 21. That misses our mark of 10%."], "members": [{"member": "Ta(100)", "r²SCAN+rVV10": -4.303, "PBEsol": -4.576, "RPBE": -3.671}, {"member": "Ta(110)", "r²SCAN+rVV10": -5.081, "PBEsol": -5.199, "RPBE": -4.362}], "agreement": {"margin": 0.02, "all methods": {"on_each_member's_sign": {"agree": 2, "disagree": 0}, "on_each_pair's_order": {"agree": 1, "disagree": 0}}, "PBEsol against r²SCAN+rVV10": {"on_each_member's_sign": {"agree": 2, "disagree": 0}, "on_each_pair's_order": {"agree": 1, "disagree": 0}, "mean_difference": -0.195, "mean_absolute_difference_as_percent_of_the_mean_size": 4.2, "mean_absolute_difference_in_changes_between_members_as_percent_of_their_mean_size": 19.9}, "RPBE against r²SCAN+rVV10": {"on_each_member's_sign": {"agree": 2, "disagree": 0}, "on_each_pair's_order": {"agree": 1, "disagree": 0}, "mean_difference": 0.676, "mean_absolute_difference_as_percent_of_the_mean_size": 14.4, "mean_absolute_difference_in_changes_between_members_as_percent_of_their_mean_size": 11.2}}}]}